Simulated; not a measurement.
{"formula": "Y2Pd3PtSi4", "space_group": "P-4m2", "property": "plasma frequency and Fermi velocity", "method": {"name": "r²SCAN", "program": "The DFT code and BoltzTraP2 26.3.1", "known_error": "In our tests on 28 metals, its plasma frequencies missed the measured ones by 13% in the median and were mostly too high, most of all in the magnets Fe and FeSn, at 1.7 and 2.6 times the measured."}, "notes": ["BoltzTraP2 interpolated the bands from 765 irreducible k-points. The sums over the Fermi surface are at 300 K, without spin–orbit coupling. The plasma frequency is Drude's, unscreened. All electrons are taken to have one mean free path λ, which isn't calculated. Correlations that make electrons heavier are left out."], "values": {"plasma_frequency_eV": 4.9, "rms_fermi_velocity_1e5_m_per_s": 6.01, "resistivity_times_mean_free_path_1e-16_ohm_m2": 13.0, "lowest_plasma_frequency_eV": 3.91, "highest_plasma_frequency_eV": 5.33, "resistivity_times_mean_free_path_along_best_axis_1e-16_ohm_m2": 11.0, "resistivity_times_mean_free_path_along_worst_axis_1e-16_ohm_m2": 20.8}, "structure": {"cell": {"a": 4.142, "c": 9.95}, "sites": [["Y", "2g", 0, 0.5, 0.2526], ["Pd", "1a", 0, 0, 0], ["Pd", "2g", 0, 0.5, 0.6259], ["Pt", "1b", 0.5, 0.5, 0], ["Si", "1c", 0.5, 0.5, 0.5], ["Si", "1d", 0, 0, 0.5], ["Si", "2g", 0, 0.5, 0.8667]], "relaxed_in": "r²SCAN", "starting_structure": "a calculated one from the Alexandria database"}, "ground_state": {"method": "r²SCAN", "program": "dft", "energy_above_hull_meV_per_atom": 61, "magnetic_order": "none"}, "notes_on_the_results": {"notes": ["The plasma frequency is 5.33 eV in the ab plane and 3.91 along c, with a root mean square of 4.90. On their own k-mesh, these sums have 0.43 states per eV and atom at the Fermi level.", "The resistivity times λ is 11.0 × 10⁻¹⁶ Ω m² in the ab plane and 20.8 along c, with a harmonic mean of 13.0."]}, "run_times": {"this_property": ["r²SCAN single point with band energies (10 atoms, 256 k-points, bands at 56 k-points): 21 s on 4 vCPUs (AMD EPYC).", "r²SCAN single point with band energies, 6 runs (10 atoms, 256 k-points): from 16 s (bands at 126 k-points) to 34 s (bands at 320 k-points) on 16 vCPUs, summing to 2.1 min.", "BoltzTraP2, band interpolation and Boltzmann transport, 4 runs (10 atoms): from 6 s (7 bands, 126 irreducible k-points) to 11 s (7 bands, 765 irreducible k-points) on 4 vCPUs (AMD EPYC), summing to 31 s.", "Together these used 37 vCPU-minutes."]}}